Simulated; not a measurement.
{"formula": "NaCl", "space_group": "Fm-3m", "property": "relaxed structure and ground state", "method": {"name": "r²SCANh", "program": "dft", "in_general": "The crystal is relaxed with density functional theory in a plane-wave PAW code, using r²SCANh, a hybrid of r²SCAN with a tenth of exact exchange, with spin. DFT starts from a learned potential's guess (PET-MAD or PET-OMat) where that lies near the starting structure, and from the starting structure too where the guess goes far. A few collinear magnetic orders are tried wherever a moment survives, and the relaxation keeps the starting symmetry unless such an order lowers it. All this is at 0 K, for perfectly ordered crystals, without zero-point energy, spin–orbit coupling, a Hubbard U or long-range dispersion forces. Here r²SCAN relaxes each crystal first and searches its magnetic orders. r²SCANh then relaxes it again on a coarser k-mesh, and its energy is corrected to the usual mesh by the change that r²SCAN shows between the two. That leaves an error of about 2 meV per atom in an insulator, and up to 20 in a metal. Where both functionals give a crystal no moments and a gap of over 0.15 eV, and r²SCAN shows that the coarser mesh displaces its structure, that is corrected in the same way."}, "structure": {"cell": {"a": 5.606}, "sites": [["Na", "4a", 0, 0, 0], ["Cl", "4b", 0.5, 0.5, 0.5]], "relaxed_in": "r²SCANh", "starting_structure": "a measured one from the Crystallography Open Database", "before_relaxation": {"space_group": "Fm-3m", "cell": {"a": 5.639}, "sites": [["Na", "4a", 0, 0, 0], ["Cl", "4b", 0.5, 0.5, 0.5]]}}, "values": {"volume_Å3_per_atom": 22.02, "density_g_per_cm3": 2.2, "formation_energy_eV_per_atom": -2.11, "band_gap_eV": 6.68, "least_direct_gap_eV": 6.68, "magnetic_order": "none"}, "measured": ["Measured at 295 K: a = 5.639 Å (Jürgens et al., Inorganic Chemistry, 2000; COD 4300180). The relaxed volume is 1.8% smaller."], "notes_on_the_results": {"notes": ["Relaxed NaCl: space group Fm-3m, 2 atoms in the primitive cell, 22.02 Å³ per atom, 2.20 g/cm³", "Neighbours: Na has 6 Cl at 2.80 Å [NaCl₆ octahedron]. Cl has 6 Na at 2.80 Å. The shortest Na–Na distance is 3.96 Å.", "Formation energy: −2.110 eV per atom, from bcc Na (space group Im-3m) and Cl₂ molecules.", "Magnetism: no moments.", "r²SCAN had relaxed the crystal to 22.02 Å³ per atom.", "Band gap (r²SCANh): 6.68 eV, direct, at Γ. On this structure r²SCAN's gap is 5.97 eV, and direct."]}, "run_times": {"this_calculation": ["r²SCAN single point, 3 runs (2 atoms): from 1 s (1,024 k-points) to 2 s (6×6×6 k-mesh, spin-polarised) on 4 vCPUs (Intel Xeon), summing to 4 s.", "r²SCAN relaxation (2 atoms, 6×6×6 k-mesh, 3 steps): 4 s on 4 vCPUs (Intel Xeon).", "r²SCANh relaxation (2 atoms, 4×4×4 k-mesh, 2 steps): 3 s on 16 vCPUs (Intel Xeon).", "r²SCAN single point with band energies, 2 runs (2 atoms, 6×6×6 k-mesh): 1 s (bands at 68 k-points) and 1 s (bands at 2 k-points) on 4 vCPUs (Intel Xeon).", "r²SCANh single point (2 atoms, 5×5×5 k-mesh): 2 s on 16 vCPUs (Intel Xeon).", "Together these used 2.0 vCPU-minutes."]}}